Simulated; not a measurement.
{"formula": "Sr2VS4", "space_group": "Pnma", "property": "relaxed structure and formation energy", "method": {"name": "r²SCAN", "program": "dft", "known_error": "On magnetic metals in our tests, it missed measured formation enthalpies by 0.08 eV per atom and volumes by 2% on average. Its competing phases and elements may have used any of our builds. Put on one zero, their energies agreed within 0.13 meV per atom in nine of ten, but about one magnetic run in fifty ended in another state."}, "notes": ["A learned potential took the relaxation's first steps, and DFT finished it. No distortion of lower symmetry was looked for, except any that an order of spins or orbitals brings, so the crystal may be unstable against one.", "The hull is built from a list of measured and predicted phases of these elements, in the same method. Most of those were relaxed by a learned potential and then loosely by DFT, which in a few left the potential's cell as it was.", "In our tests the cohesive energies of 22 transition metals missed by 0.4 eV per atom on average, and a compound carries its elements' errors in proportion.", "The states at the Fermi level are averaged over about 0.1 eV.", "A label such as Sr1 counts that element's sites, in the structure's order.", "The formation energy is relative to fcc Sr (ferromagnetic in r²SCAN, unlike the real metal; the moments lower that metal by about 8 meV per Sr atom), bcc V and orthorhombic S₈.", "Our list of phases has no other structure of this formula, so none was compared.", "Without a U, r²SCAN can turn an insulating sulfide or selenide with moments into a metal, as r²SCAN did GaV₄S₈ in our tests, though most such metals had no gap in HSE06 either.", "r²SCAN can give a metal moments that are too large, or that the real one lacks, and can choose the wrong order."], "values": {"formation_energy_eV_per_atom": -1.783, "energy_above_hull_meV_per_atom": 75, "cohesive_energy_eV_per_atom": 4.65, "band_gap_eV": 0.0, "states_at_fermi_level_per_eV_per_atom": 0.25, "unenhanced_sommerfeld_coefficient_mJ_per_K2_per_mol_of_atoms": 0.59, "density_g_per_cm3": 3.41, "volume_Å3_per_atom": 24.68, "magnetic_order": "ferromagnetic", "kind_of_order_is_decided_in_this_method": true, "net_moment_μB_per_formula_unit": 1.0, "dimensions_of_bonding": 3, "is_polar": false, "nearest_neighbours_Å": {"V–S": 2.18, "Sr–S": 2.96}, "neighbours": {"Sr1": "9 S (7 at 3.01 to 3.13 and 2 at 3.51 Å)", "Sr2": "8 S at 2.96 to 3.37 Å", "V": "4 S (2 at 2.18, 1 at 2.19 and 1 at 2.21 Å) [VS₄ tetrahedron, angles 103 to 114°]", "S1": "1 V at 2.19 Å and 4 Sr (1 at 2.96, 1 at 3.13 and 2 at 3.51 Å)", "S2": "1 V at 2.21 Å and 5 Sr (1 at 3.01, 1 at 3.13 and 3 at 3.37 Å)", "S3": "1 V at 2.18 Å and 4 Sr (3 at 3.12 and 1 at 3.22 Å)"}, "shortest_distances_of_other_pairs_Å": {"Sr–V": 3.49}, "lowest_mixture_of_other_formulas": [{"formula": "SrS", "space_group": "Fm-3m", "share_of_atoms": 0.571, "formation_energy_eV_per_atom": -2.464, "structure_is_from": "the Materials Project"}, {"formula": "V5S8", "space_group": "C2/m", "share_of_atoms": 0.309, "formation_energy_eV_per_atom": -1.2, "structure_is_from": "the Materials Project"}, {"formula": "VS4", "space_group": "C2/c", "share_of_atoms": 0.119, "formation_energy_eV_per_atom": -0.657, "structure_is_from": "the Materials Project"}], "energy_above_that_mixture_meV_per_atom": 75}, "structure": {"cell": {"a": 8.629, "b": 6.606, "c": 12.123}, "sites": [["Sr", "4c", 0.0221, 0.25, 0.1742], ["Sr", "4c", 0.3756, 0.25, 0.9329], ["V", "4c", 0.2795, 0.25, 0.573], ["S", "4c", 0.0331, 0.25, 0.9161], ["S", "4c", 0.1907, 0.25, 0.4024], ["S", "8d", 0.1684, 0.508, 0.6518]], "relaxed_in": "r²SCAN", "before_relaxation": {"source": "a calculated one from the Open Quantum Materials Database", "space_group": "Pnma", "cell": {"a": 8.688, "b": 6.574, "c": 12.079}, "sites": [["Sr", "4c", 0.0271, 0.25, 0.1715], ["Sr", "4c", 0.3721, 0.25, 0.9274], ["V", "4c", 0.2768, 0.25, 0.5687], ["S", "4c", 0.0288, 0.25, 0.9114], ["S", "4c", 0.1957, 0.25, 0.3956], ["S", "8d", 0.1633, 0.5097, 0.6466]]}}, "notes_on_the_results": {"notes": ["Through its 9 S, Sr1 shares faces with 4 Sr, edges with 6 Sr and 3 V, and corners with 5 Sr and 3 V. Through its 8 S, Sr2 shares faces with 4 Sr and 1 V, edges with 4 Sr and 2 V, and corners with 5 Sr and 1 V. Through its 4 S, V shares a face with 1 Sr, edges with 5 Sr, and corners with 4 Sr.", "Its Fermi level lies about 0.4 eV above a gap of about 1.0 eV, with 4 electrons between them for every 28 atoms."]}, "run_times": {"relaxation_and_ground_state": ["The learned potential PET-OMat, first guess at the structure, which DFT may not use (28 atoms): 9 s on 4 vCPUs (AMD EPYC).", "r²SCAN single point (28 atoms, 18 k-points, spin-polarised): 49 s on 4 vCPUs (Intel Xeon).", "r²SCAN single point, 15 runs: from 13 s (28 atoms, 48 k-points, light settings) to 3.1 min (56 atoms, 64 k-points, spin-polarised) on 16 vCPUs (Intel Xeon), summing to 13 min.", "r²SCAN relaxation (28 atoms, 72 k-points, spin-polarised, 6 steps): 1.8 min on 16 vCPUs (Intel Xeon).", "r²SCAN single point with band energies, 2 runs (28 atoms, 128 k-points, spin-polarised): 1.8 min (bands at 4 k-points) and 3.3 min (bands at 87 k-points) on 16 vCPUs (Intel Xeon).", "Together these used 5.5 vCPU-hours."]}}